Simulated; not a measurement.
{"molecule": "OsOF2", "what": "How difluorooxoosmium ionises, takes up an electron and breaks into ions, in the gas", "formula": "F2OOs", "about": "Each species is calculated as one molecule in vacuum, in its lowest form found. Molecules are chosen to fill series, and some have never been made.", "series": ["The ions of MOF2, in the gas", "The ions of OsOₙF2, in the gas", "The ions of OsOFₙ, in the gas", "Ions by the loss of O from MOF2, in the gas", "Ions by the loss of O from OsOₙF2, in the gas", "Ions by the loss of O from OsOFₙ, in the gas", "Ions by the loss of F from MOF2, in the gas", "Ions by the loss of F from OsOₙF2, in the gas", "Ions by the loss of F from OsOFₙ, in the gas"], "method": {"program": "PySCF 2.15.1, with density fitting. Our own code converges most of its orbitals, by direct minimisation, moves the atoms, and does some of its sums in a faster order.", "structures": "Relaxed in ωB97X-D3(BJ) and def2-TZVP (def2-SVP on C and H past 12 atoms), with core potentials beyond Kr, and with diffuse s and p functions for an anion. Differences of its forces gave the harmonic vibrations. Hirshfeld's charges and spins rest on spherical, spin-restricted Hartree–Fock atoms in their ground configurations, with fractional fillings.", "search": "A neutral's shapes, conformers and spins were searched with the learned potential OrbMol-v2, and then with DFT. Each ion was relaxed in its likely spins, first in def2-SVP, from the neutral's structure, from forms that the potential proposed and, with up to 8 atoms, from stretched and bent ones. It's the lowest form that any start reached, even if its bonds changed. Other isomers weren't searched for, and may lie lower.", "energies": "Differences of single points on those structures, with all electrons and scalar relativity (X2C), in x2c-TZVPPall with diffuse s, p and d functions (on H, x2c-TZVPall with a diffuse s). Each electronic state is the lowest found in ωB97X-D3(BJ), and the other methods start from it. Open shells are unrestricted, and so is a singlet where that was found to lower it. The main method is ωB97M-V, whose VV10 term is added after convergence, and B2GP-PLYP is a double hybrid. Each species has the spin that is lowest in ωB97M-V, unless all three other functionals put another lower. PBE0, and r²SCAN more so, tend to spread a hole or an extra electron too widely, which makes such ions too stable. An anion counts only if it holds its electron, in ωB97M-V and at its own structure, since the energy of one that doesn't depends on the basis.", "CCSD(T)": "On BHandHLYP's determinant of the same state, in x2c-QZVPPall with diffuse s to f functions (on H, x2c-TZVPPall with diffuse s and p). The empty orbitals are cut to the natural ones with fillings over about 10⁻⁴, and MP2 adds the rest. The valence is correlated, with the outer core of groups 1 to 12 and the filled d shell of groups 13 and 14. It isn't extrapolated to a complete basis.", "shared_terms": "Every method's value includes the same spin–orbit shift, from two-component X2C with Boettger's screening, in a split-valence basis, with 30% exact and 70% non-collinear Slater exchange, whose spin part is scaled where a transition metal's spin would otherwise change. In tests that scaling itself lowered a state by up to 0.14 eV (2% of an ionisation energy), and which states had it isn't recorded. The shift can also miss much of a degenerate level's lowering, which matters most in small radicals of heavy metals. Adiabatic values and thresholds are for 0 K, with the same unscaled zero-point energies. Vertical ones have none. An affinity is positive where the anion lies below the neutral."}, "checks_against_measurements": ["On 24 measured vertical ionisation energies of transition metals' compounds (d⁰ and d¹⁰ halides and oxides, metallocenes and two carbonyls), ωB97M-V is off by a mean of 0.22 eV (2.3%), which passes the limit of 5% that was set beforehand, as do its trends. It had no case like this one, so this counts as unchecked.", "On 23 measured adiabatic ionisation energies of transition metals' compounds (small oxides, carbonyls, Cp compounds and three monofluorides), ωB97M-V is off by a mean of 0.22 eV (2.9%), which passes the limit of 5% that was set beforehand, as do its trends. It had no case like this one, so this counts as unchecked.", "On 36 measured adiabatic electron affinities of transition metals' compounds (mostly oxides and carbonyls, with only two halides), ωB97M-V is off by a mean of 0.20 eV (9.8%), which passes the limit of 12% that was set beforehand, as do its trends. It had no case like this one, so this counts as unchecked.", "On 14 measured vertical detachment energies (two thirds of them of metal halides' closed-shell anions), ωB97M-V is off by a mean of 0.13 eV (2.7%), but that is too few to judge. It gave no value for 1 more. Its mean signed error is -2.0%, and its largest is 0.22 eV. Its differences between related molecules are 17% off, and 5 of the 5 that are clearly not zero have the right sign. The other methods' mean errors are PBE0-D3(BJ) 11.1% on 14, r²SCAN-D4 15.0% on 14, B2GP-PLYP-D3(BJ) 5.4% on 14, CCSD(T) 1.2% on 14.", "On 16 measured thresholds of dissociative ionisation (of halomethanes, three hydrides and three carbonyls), ωB97M-V is off by a mean of 0.25 eV (2.1%), which passes the limit of 3% that was set beforehand, as do its trends. It had no case like this one, so this counts as unchecked.", "Vertical affinities and the other thresholds have no check of their own."], "check_of_the_search": "120 of these molecules, of up to 25 atoms, were drawn at random and calculated again from other starts, with twice the search. Of 63 main-group ones, 59 kept their ionisation energies and adiabatic affinity within 0.05 eV (about 0.5% of an ionisation energy), and in 1 a value changed by over 0.2 eV or only one search found the ion. Of 57 with a transition metal, 54 kept their ionisation energies and adiabatic affinity within 0.05 eV (about 0.5% of an ionisation energy), and in none a value changed by over 0.2 eV or only one search found the ion.", "check_in_a_second_code": "Psi4 1.11 repeated ωB97M-V's single points for 56 small molecules drawn at random, from its own first guess and with no search for the electronic state. Of 99 adiabatic ionisation energies and affinities, 88 agree within 0.02 eV (about 0.2% of an ionisation energy, or 1% of an affinity), and 9 differ by over 0.1 eV. In 8 of those Psi4's total energies are the higher, as they would be if it stopped in a higher state. The median difference is 0.3 meV. ", "doubts": ["Some of these results are doubtful; see the notes after them."], "ionisation": {"vertical_ionisation_energy": {"eV": {"ωB97M-V": 10.13, "PBE0-D3(BJ)": 10.01, "r²SCAN-D4": 9.71, "B2GP-PLYP-D3(BJ)": 10.09, "CCSD(T)": 10.04}, "agreement": "They agree on its sign, and span 0.42 eV (4% of ωB97M-V's).", "of_which_eV": {"spin–orbit": -0.16}}, "adiabatic_ionisation_energy": {"eV": {"ωB97M-V": 9.94, "PBE0-D3(BJ)": 9.8, "r²SCAN-D4": 9.54, "B2GP-PLYP-D3(BJ)": 9.91, "CCSD(T)": 9.9}, "agreement": "They agree on its sign, and span 0.40 eV (4% of ωB97M-V's).", "of_which_eV": {"zero-point": 0.02, "spin–orbit": -0.11}}, "the_ion's_relaxation_from_the_neutral's_structure_in_ωB97M-V_eV": -0.26, "the_orbital_that_is_emptied_in_ωB97M-V": {"percent_on": {"Os 5d": 82, "F 2p": 18}, "rms_radius_Å": 1.2, "without_that_electron_it_is_a": "doublet"}}, "attachment": {"vertical_electron_affinity": {"eV": {"ωB97M-V": 1.69, "PBE0-D3(BJ)": 1.71, "r²SCAN-D4": 1.62, "B2GP-PLYP-D3(BJ)": 1.52, "CCSD(T)": 1.57}, "agreement": "They agree on its sign, and span 0.19 eV (11% of ωB97M-V's).", "of_which_eV": {"spin–orbit": 0.06}}, "adiabatic_electron_affinity": {"eV": {"ωB97M-V": 2.32, "PBE0-D3(BJ)": 2.27, "r²SCAN-D4": 2.26, "B2GP-PLYP-D3(BJ)": 2.21, "CCSD(T)": 2.32}, "agreement": "They agree on its sign, and span 0.11 eV (5% of ωB97M-V's).", "of_which_eV": {"zero-point": 0.03, "spin–orbit": 0.04}}, "anion's_vertical_detachment_energy": {"eV": {"ωB97M-V": 3.02, "PBE0-D3(BJ)": 2.98, "r²SCAN-D4": 2.83, "B2GP-PLYP-D3(BJ)": 2.91, "CCSD(T)": 3.0}, "agreement": "They agree on its sign, and span 0.19 eV (6% of ωB97M-V's).", "of_which_eV": {"spin–orbit": 0.02}}, "the_ion's_relaxation_from_the_neutral's_structure_in_ωB97M-V_eV": -0.61, "the_extra_electron's_orbital_in_the_relaxed_anion_in_ωB97M-V": {"percent_on": {"Os 5d": 49, "Os 6s": 27, "F 2p": 11, "O 2p": 10}, "rms_radius_Å": 1.5, "note": "One of the two states is a broken-symmetry singlet, which can make this orbital too local.", "without_that_electron_it_is_a": "singlet"}}, "breaking": {"a_threshold_is": "The least energy that an electron has to bring, for two parts at rest in their lowest forms. An ion can appear later than that, since no barrier or rate of breaking is calculated, and attachment happens only at the molecule's resonances, which aren't calculated either. A negative threshold means that the step gives out energy. To break a bond into neutrals or an ion pair, an electron usually has to excite the molecule first, which can take several eV more than the energy given. Only the breaks that are listed were calculated, and another, such as one within a ligand or the loss of H2 or HX, may need less.", "breaks": [{"parts": [{"species": "OsF2", "name": "osmium difluoride", "spins": {"OsF2": "quintet", "OsF2⁺": "sextet", "OsF2⁻": "quartet"}, "in_ωB97M-V_eV": {"adiabatic ionisation energy": 10.03, "adiabatic electron affinity": 2.41}}, {"species": "O", "name": "oxygen atom", "spins": {"O": "triplet", "O⁺": "quartet", "O⁻": "doublet"}, "in_ωB97M-V_eV": {"adiabatic ionisation energy": 13.79, "adiabatic electron affinity": 1.47}}], "thresholds": [{"bond dissociation energy at 0 K": "OsOF2 → OsF2 + O", "eV": {"ωB97M-V": 5.44, "PBE0-D3(BJ)": 5.39, "r²SCAN-D4": 5.88, "B2GP-PLYP-D3(BJ)": 5.82, "CCSD(T)": 5.63}, "agreement": "They agree on its sign, and span 0.49 eV (9% of ωB97M-V's).", "of_which_eV": {"zero-point": -0.09, "spin–orbit": -0.1}}, {"dissociative ionisation": "e⁻ + OsOF2 → OsF2⁺ + O + 2 e⁻", "eV": {"ωB97M-V": 15.46, "PBE0-D3(BJ)": 15.23, "r²SCAN-D4": 15.64, "B2GP-PLYP-D3(BJ)": 15.76, "CCSD(T)": 15.43}, "agreement": "They agree on its sign, and span 0.53 eV (3% of ωB97M-V's).", "of_which_eV": {"zero-point": -0.09, "spin–orbit": -0.04}, "dissociation_energy_of_OsOF2⁺_into_these_in_ωB97M-V_eV": 5.53}, {"dissociative ionisation": "e⁻ + OsOF2 → OsF2 + O⁺ + 2 e⁻", "eV": {"ωB97M-V": 19.22, "PBE0-D3(BJ)": 19.22, "r²SCAN-D4": 19.57, "B2GP-PLYP-D3(BJ)": 19.47, "CCSD(T)": 19.13}, "agreement": "They agree on its sign, and span 0.44 eV (2% of ωB97M-V's).", "of_which_eV": {"zero-point": -0.09, "spin–orbit": -0.1}, "dissociation_energy_of_OsOF2⁺_into_these_in_ωB97M-V_eV": 9.29}, {"dissociative attachment": "e⁻ + OsOF2 → OsF2⁻ + O", "eV": {"ωB97M-V": 3.03, "PBE0-D3(BJ)": 3.12, "r²SCAN-D4": 3.51, "B2GP-PLYP-D3(BJ)": 3.38, "CCSD(T)": 3.18}, "agreement": "They agree on its sign, and span 0.48 eV (16% of ωB97M-V's).", "of_which_eV": {"zero-point": -0.1, "spin–orbit": -0.07}, "dissociation_energy_of_OsOF2⁻_into_these_in_ωB97M-V_eV": 5.34}, {"dissociative attachment": "e⁻ + OsOF2 → OsF2 + O⁻", "eV": {"ωB97M-V": 3.97, "PBE0-D3(BJ)": 4.02, "r²SCAN-D4": 4.39, "B2GP-PLYP-D3(BJ)": 4.44, "CCSD(T)": 4.24}, "agreement": "They agree on its sign, and span 0.47 eV (12% of ωB97M-V's).", "of_which_eV": {"zero-point": -0.09, "spin–orbit": -0.1}, "dissociation_energy_of_OsOF2⁻_into_these_in_ωB97M-V_eV": 6.28}, {"ion pair": "e⁻ + OsOF2 → OsF2⁺ + O⁻ + e⁻", "eV": {"ωB97M-V": 13.99, "PBE0-D3(BJ)": 13.86, "r²SCAN-D4": 14.15, "B2GP-PLYP-D3(BJ)": 14.39, "CCSD(T)": 14.04}, "agreement": "They agree on its sign, and span 0.53 eV (4% of ωB97M-V's).", "of_which_eV": {"zero-point": -0.09, "spin–orbit": -0.04}}]}, {"parts": [{"species": "OsOF", "name": "fluorooxoosmium", "spins": {"OsOF": "doublet", "OsOF⁺": "singlet", "OsOF⁻": "singlet"}, "in_ωB97M-V_eV": {"adiabatic ionisation energy": 9.62, "adiabatic electron affinity": 2.61}}, {"species": "F", "name": "fluorine atom", "spins": {"F": "doublet", "F⁺": "triplet", "F⁻": "singlet"}, "in_ωB97M-V_eV": {"adiabatic ionisation energy": 17.43, "adiabatic electron affinity": 3.34}}], "thresholds": [{"bond dissociation energy at 0 K": "OsOF2 → OsOF + F", "eV": {"ωB97M-V": 4.71, "PBE0-D3(BJ)": 4.77, "r²SCAN-D4": 5.18, "B2GP-PLYP-D3(BJ)": 4.77, "CCSD(T)": 4.75}, "agreement": "They agree on its sign, and span 0.47 eV (10% of ωB97M-V's).", "of_which_eV": {"zero-point": -0.07, "spin–orbit": 0.11}}, {"dissociative ionisation": "e⁻ + OsOF2 → OsOF⁺ + F + 2 e⁻", "eV": {"ωB97M-V": 14.33, "PBE0-D3(BJ)": 14.29, "r²SCAN-D4": 14.48, "B2GP-PLYP-D3(BJ)": 14.27, "CCSD(T)": 14.3}, "agreement": "They agree on its sign, and span 0.21 eV (1% of ωB97M-V's).", "of_which_eV": {"zero-point": -0.06, "spin–orbit": -0.03}, "dissociation_energy_of_OsOF2⁺_into_these_in_ωB97M-V_eV": 4.39}, {"dissociative ionisation": "e⁻ + OsOF2 → OsOF + F⁺ + 2 e⁻", "eV": {"ωB97M-V": 22.14, "PBE0-D3(BJ)": 22.2, "r²SCAN-D4": 22.7, "B2GP-PLYP-D3(BJ)": 22.14, "CCSD(T)": 22.07}, "agreement": "They agree on its sign, and span 0.63 eV (3% of ωB97M-V's).", "of_which_eV": {"zero-point": -0.07, "spin–orbit": 0.11}, "dissociation_energy_of_OsOF2⁺_into_these_in_ωB97M-V_eV": 12.2}, {"dissociative attachment": "e⁻ + OsOF2 → OsOF⁻ + F", "eV": {"ωB97M-V": 2.1, "PBE0-D3(BJ)": 2.1, "r²SCAN-D4": 2.38, "B2GP-PLYP-D3(BJ)": 2.02, "CCSD(T)": 1.86}, "agreement": "They agree on its sign, and span 0.52 eV (25% of ωB97M-V's).", "of_which_eV": {"zero-point": -0.07, "spin–orbit": 0.03}, "dissociation_energy_of_OsOF2⁻_into_these_in_ωB97M-V_eV": 4.42}, {"dissociative attachment": "e⁻ + OsOF2 → OsOF + F⁻", "eV": {"ωB97M-V": 1.37, "PBE0-D3(BJ)": 1.55, "r²SCAN-D4": 1.89, "B2GP-PLYP-D3(BJ)": 1.42, "CCSD(T)": 1.4}, "agreement": "They agree on its sign, and span 0.52 eV (38% of ωB97M-V's).", "of_which_eV": {"zero-point": -0.07, "spin–orbit": 0.11}, "dissociation_energy_of_OsOF2⁻_into_these_in_ωB97M-V_eV": 3.69}, {"ion pair": "e⁻ + OsOF2 → OsOF⁺ + F⁻ + e⁻", "eV": {"ωB97M-V": 10.99, "PBE0-D3(BJ)": 11.07, "r²SCAN-D4": 11.19, "B2GP-PLYP-D3(BJ)": 10.92, "CCSD(T)": 10.96}, "agreement": "They agree on its sign, and span 0.27 eV (2% of ωB97M-V's).", "of_which_eV": {"zero-point": -0.06, "spin–orbit": -0.03}}]}], "notes": ["In ωB97M-V the lowest dissociative ionisation here is e⁻ + OsOF2 → OsOF⁺ + F + 2 e⁻, at 14.33 eV. It's the lowest in the other methods too.", "In ωB97M-V the lowest dissociative attachment here is e⁻ + OsOF2 → OsOF + F⁻, at 1.37 eV. It's the lowest in the other methods too."]}, "structures": [{"species": "OsOF2", "spin": "singlet", "spins_relaxed": ["singlet", "triplet", "quintet"], "electronic_energies_of_other_low_spins_over_this_one_eV": {"triplet": {"ωB97M-V": 0.25, "PBE0-D3(BJ)": 0.14, "r²SCAN-D4": 0.03, "B2GP-PLYP-D3(BJ)": 0.25}}, "starts_relaxed": {"by the learned potential": 42, "by DFT": 16}, "in_ωB97X-D3(BJ)": {"parts": [{"part": "Os", "count": 1, "Hirshfeld_charge_e": 0.56}, {"part": "O", "count": 1, "distances_Å": {"Os–O": 1.622}, "Hirshfeld_charge_e": -0.17}, {"part": "F", "count": 2, "distances_Å": {"Os–F": 1.848}, "Hirshfeld_charge_e": -0.2}], "angles_degrees": {"F–Os–F": [106], "F–Os–O": [127]}, "zero_point_energy_eV": 0.193, "harmonic_wavenumbers_cm⁻¹": "160 181 236 662 699 1168", "atoms_Å": "Os 0.000 0.000 0.000; O 0.605 1.143 0.979; F -0.034 -1.823 0.303; F -0.799 0.248 -1.648"}}, {"species": "OsOF2⁺", "spin": "doublet", "⟨S²⟩_in_ωB97M-V": 0.76, "spins_relaxed": ["doublet", "quartet"], "electronic_energies_of_other_low_spins_over_this_one_eV": {"quartet": {"ωB97M-V": 0.53, "PBE0-D3(BJ)": 0.36, "r²SCAN-D4": 0.42, "B2GP-PLYP-D3(BJ)": 0.49}}, "starts_relaxed": {"by the learned potential": 24, "by DFT": 15}, "in_ωB97X-D3(BJ)": {"parts": [{"part": "Os", "count": 1, "Hirshfeld_charge_e": 1.05, "Hirshfeld_spin": 0.85}, {"part": "O", "count": 1, "distances_Å": {"Os–O": 1.609}, "Hirshfeld_charge_e": 0.02, "Hirshfeld_spin": -0.08}, {"part": "F", "count": 2, "distances_Å": {"Os–F": 1.786}, "Hirshfeld_charge_e": -0.04, "Hirshfeld_spin": 0.12}], "angles_degrees": {"F–Os–F": [118], "F–Os–O": [121]}, "zero_point_energy_eV": 0.208, "harmonic_wavenumbers_cm⁻¹": "177 178 217 788 792 1200", "atoms_Å": "Os 0.000 0.000 0.000; O 0.332 1.142 1.084; F 0.187 -1.729 0.404; F -0.562 0.429 -1.640"}}, {"species": "OsOF2⁻", "spin": "doublet", "⟨S²⟩_in_ωB97M-V": 0.75, "spins_relaxed": ["doublet", "quartet"], "electronic_energies_of_other_low_spins_over_this_one_eV": {"quartet": {"ωB97M-V": 0.35, "PBE0-D3(BJ)": 0.29, "r²SCAN-D4": 0.27, "B2GP-PLYP-D3(BJ)": 0.43}}, "starts_relaxed": {"by the learned potential": 28, "by DFT": 15}, "in_ωB97X-D3(BJ)": {"parts": [{"part": "Os", "count": 1, "Hirshfeld_charge_e": 0.06, "Hirshfeld_spin": 0.83}, {"part": "O", "count": 1, "distances_Å": {"Os–O": 1.68}, "Hirshfeld_charge_e": -0.37, "Hirshfeld_spin": 0.03}, {"part": "F", "count": 2, "distances_Å": {"Os–F": 1.938}, "Hirshfeld_charge_e": -0.35, "Hirshfeld_spin": 0.07}], "angles_degrees": {"F–Os–F": [81], "F–Os–O": [140]}, "zero_point_energy_eV": 0.162, "harmonic_wavenumbers_cm⁻¹": "94 132 287 488 590 1025", "atoms_Å": "Os 0.000 0.000 0.000; O 0.773 1.166 0.931; F -0.370 -1.902 0.021; F -0.969 -0.155 -1.671"}}], "notes_on_the_results": {"doubts": ["CCSD(T) is unsure, since its triples move it by 0.93 eV for e⁻ + OsOF2 → OsF2 + O⁺ + 2 e⁻ (and over 0.6 eV for 5 more thresholds).", "The methods disagree on the spin of OsOF⁺: the triplet is lower in PBE0-D3(BJ) and r²SCAN-D4, by up to 0.13 eV. The relaxed OsOF⁺ is taken as the singlet in every method.", "In ωB97M-V, OsOF⁺ is a mixture of spins (⟨S²⟩ is 0.50, against 0.00 for a pure singlet), and no energy is corrected for that.", "In ωB97M-V, OsOF2 at the anion's structure is a mixture of spins (⟨S²⟩ is 0.31, against 0.00 for a pure singlet), and no energy is corrected for that."]}, "run_times": ["search over shapes, conformers and spins, with the learned potential OrbMol-v2, 3 runs (3 to 4 atoms): 11 to 16 s each on 4 vCPUs (AMD EPYC, Intel Xeon).", "ωB97X-D3(BJ) relaxations of a neutral species, with its vibrations, and its single points in four functionals and with spin–orbit coupling, and its ions at that structure, its Hartree–Fock orbitals and its dipole in small fields, in PySCF, 5 runs (1 to 4 atoms): 14 to 1,253 s each on 4 vCPUs (AMD EPYC).", "CCSD(T) in a quadruple-zeta basis, in PySCF, 6 runs (4 atoms): 199 to 626 s each on 16 vCPUs (AMD EPYC).", "search over the ions' shapes, conformers and spins, with the learned potential OrbMol-v2, 3 runs (3 to 4 atoms): 25 to 46 s each on 4 vCPUs (AMD EPYC).", "ωB97X-D3(BJ) relaxations of a cation, with its vibrations, and its single points in four functionals and with spin–orbit coupling, in PySCF, 5 runs (1 to 4 atoms): 7 to 862 s each on 4 vCPUs (AMD EPYC).", "ωB97X-D3(BJ) relaxations of an anion, with its vibrations, and its single points in four functionals and with spin–orbit coupling, in PySCF, 5 runs (1 to 4 atoms): 10 to 1,184 s each on 4 vCPUs (AMD EPYC).", "CCSD(T) in a quadruple-zeta basis, in PySCF, 12 runs (3 atoms): 100 to 322 s each on 8 vCPUs (AMD EPYC, Intel Xeon).", "CCSD(T) in a quadruple-zeta basis, in PySCF, 6 runs (1 atoms): 5 to 10 s each on 4 vCPUs (AMD EPYC).", "a repeat of a neutral's Hartree–Fock orbitals, in PySCF (4 atoms): 9 s on 16 vCPUs (AMD EPYC).", "a repeat of two charges' ωB97M-V single points, for the orbital between them, in PySCF (4 atoms): 70 s on 4 vCPUs (AMD EPYC)."]}